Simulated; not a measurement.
{"formula": "MgNi2In", "space_group": "P6_3/mmc", "property": "electric field gradients and quadrupole couplings", "method": {"name": "r²SCAN", "program": "our DFT code", "known_error": "In our tests on 74 crystals, 83 quadrupole couplings of various elements lay typically 10% from the measured ones, and within 25% four times in five, though small ones can be far off."}, "notes": ["The gradients are for atoms at rest. Vzz is the tensor's principal value of largest size. A coupling is the size of eQVzz/h, for the isotope's tabulated quadrupole moment Q (Stone, IAEA, INDC(NDS)-0833, 2021).", "Spin–orbit coupling is left out, which can move the gradients at and beside In. In our tests it moved some heavy elements' by next to nothing, and Bi's in Bi₂Se₃ by over half.", "The gradient at Ni is less sure than the known error says. In our repeats of gradients over 0.3 × 10²¹ V/m² that passed our other checks, our DFT code's and VASP's sizes differed by over a quarter at 17 of 48 sites of Ni and 12 of 44 of Ir, against 4% of all others."], "caution": "Some of these results are doubtful; see the notes after them.", "structure": {"cell": {"a": 4.281, "c": 7.57}, "sites": [["Mg", "2a", 0, 0, 0], ["Ni", "4f", "1/3", "2/3", 0.5919], ["In", "2c", "1/3", "2/3", 0.25]], "relaxed_in": "r²SCAN", "starting_structure": "a calculated one from the Open Quantum Materials Database"}, "values": {"sites": {"Mg": {"Vzz_1e21_V_per_m2": 2.77, "asymmetry": 0.0, "isotope": "25Mg", "quadrupole_coupling_size_MHz": 13.3, "highest_NQR_line_MHz": 3.99}, "Ni": {"Vzz_1e21_V_per_m2": 0.17, "asymmetry": 0.0, "isotope": "61Ni", "quadrupole_coupling_size_MHz": 0.676, "highest_NQR_line_MHz": 0.338}, "In": {"Vzz_1e21_V_per_m2": -8.83, "asymmetry": 0.0, "Vzz_axis": "along c (towards a neighbouring Ni)", "isotope": "115In", "quadrupole_coupling_size_MHz": 165, "highest_NQR_line_MHz": 27.5}}}, "ground_state": {"method": "r²SCAN", "program": "our DFT code", "energy_above_hull_meV_per_atom": 50, "magnetic_order": "none"}, "notes_on_the_results": {"notes": ["By Löwdin's projections, In's p orbital along the axis of Vzz holds 1.03 electrons, and the two across it 0.95 each on average. These counts move charge from anions to cations, so they compare only between sites with like neighbours, and to about 0.03 electron. In our tests an imbalance of under 0.2 electron followed the gradient poorly.", "At Mg and Ni, a coarser mesh of k-points may change the gradient by up to a quarter, or by 0.04 × 10²¹ V/m² where it is small.", "The remaining notes are on the crystal's structure and ground state.", "Another structure of this formula, one from the Materials Project in space group Fm-3m, lies 34 meV per atom below the crystal."]}, "run_times": {"this_property": ["Our DFT code, r²SCAN single point with electric field gradients (8 atoms, 3,971 k-points): 19 s on 16 vCPUs (Intel Xeon).", "Our DFT code, r²SCAN single point with electric field gradients (8 atoms, 2,025 k-points): 16 s on 4 vCPUs (AMD EPYC).", "Our DFT code, r²SCAN single point (8 atoms, 1,008 k-points): 32 s on 4 vCPUs (Intel Xeon).", "Together these used 8.3 vCPU-minutes."]}}